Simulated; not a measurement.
{"formula": "Lu", "space_group": "P6_3/mmc", "property": "sound speeds, the Debye temperature, and rough estimates of the thermal conductivity", "method": {"name": "Christoffel's equation for sound, starting from the crystal as relaxed in BLYP", "program": "dft", "run_in": "BLYP", "by_quantity": ["Debye temperature, longitudinal speed of sound, transverse speed of sound: BLYP, from the elastic constants"], "in_general": "The elastic constants, from strained cells in the ground state's own method, give the speeds and the Debye temperature. Cahill's model gives the conductivity of a glass, and Slack's formula a rough one for the crystal, with no scattering calculated and the anharmonicity guessed from Poisson's ratio. In our test on 51 measured crystals, with r²SCAN's elastic constants, Slack's was typically off by a factor of 2.6, either way. The ground state's own program gives the stresses. Our own scripts fit the elastic constants to them, and apply the published formulas."}, "values": {"longitudinal_sound_speed_of_a_polycrystal_in_km/s": 2.95, "shear_sound_speed_of_a_polycrystal_in_km/s": 1.75, "Debye_mean_of_the_sound_speeds_in_km/s": 1.93, "highest_sound_speed_in_any_direction_in_km/s": 3.02, "lowest_sound_speed_in_any_direction_in_km/s": 1.72, "acoustic_impedance_of_a_polycrystal_in_MRayl": 28.8, "Debye_temperature_from_the_elastic_constants_in_K": 186, "least_lattice_thermal_conductivity_at_300_K_by_Cahill's_model_in_W/(m_K)": 0.36, "lattice_thermal_conductivity_at_300_K_by_Slack's_formula_in_W/(m_K)": null}, "structure": {"cell": {"a": 3.539, "c": 5.49}, "sites": [["Lu", "2c", "1/3", "2/3", 0.25]], "relaxed_in": "BLYP", "starting_structure": "a measured one from the Crystallography Open Database"}, "notes_on_the_results": {"notes": ["Sound, from the elastic constants by the DFT code's BLYP: in a polycrystal 2.95 km/s lengthwise and 1.75 in shear, from a bulk modulus of 45.2 GPa, a shear modulus of 29.7 GPa and a density of 9.76 g/cm³. Its acoustic impedance is 28.8 MRayl.", "The three waves' speeds in km/s are 2.96, 1.73 and 1.72 along a; 3.02, 1.72 and 1.72 along c. Over all directions they range from 1.72 to 3.02.", "Debye temperature: 186 K, from a mean speed of 1.93 km/s, which is over the single crystal's directions and weights the slowest waves most.", "Cahill's model gives 0.36 W/(m K) at 300 K for the conductivity that its lattice would have as a glass, which is roughly the least that it could have.", "In BLYP it is a metal, whose electrons carry and scatter heat, so Slack's estimate is left out."]}, "run_times": {"this_calculation": ["BLYP relaxation in a fixed cell for the elastic constants, 2 runs (2 atoms, 7,935 k-points, 1 step): 7 to 14 s each on 4 vCPUs (AMD EPYC).", "BLYP relaxation in a fixed cell for the elastic constants, 2 runs (2 atoms, 7,935 k-points, 3 steps): 23 to 30 s each on 16 vCPUs (AMD EPYC).", "Together these used 16 vCPU-minutes."]}}